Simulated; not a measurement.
{"formula": "CdS", "space_group": "F-43m", "property": "the elastic constants, and the bulk, shear and Young's moduli", "method": {"name": "small strains, starting from the crystal as relaxed in r²SCAN+D3", "program": "our DFT code", "run_in": "r²SCAN+D3", "as_run": ["Our DFT code strained the relaxed crystal, in r²SCAN+D3."], "in_general": "The cell is strained slightly along each independent direction, its atoms are relaxed, and the elastic constants are read from the stresses, in the ground state's own method and magnetic order. The moduli are Hill's means for a dense polycrystal at 0 K. They say how a perfect crystal gives at first, and nothing of when it yields or breaks. Our DFT code, VASP or ABINIT gives the forces and stresses, and our own scripts fit the constants to them. Outside our DFT code they also relax the atoms, and they correct VASP's stress for its cutoff."}, "notes": ["Our DFT code strained the relaxed crystal, in r²SCAN+D3."], "values": {"bulk_modulus_in_GPa": 63, "shear_modulus_in_GPa": 16, "Young's_modulus_in_GPa": 45}, "structure": {"cell": {"a": 5.848}, "sites": [["Cd", "4a", 0, 0, 0], ["S", "4c", 0.25, 0.25, 0.25]], "relaxed_in": "r²SCAN+D3", "starting_structure": "a measured one from the Crystallography Open Database"}, "notes_on_the_results": {"notes": ["Elastic constants in GPa (atoms relaxed under strains of about 1%): C₁₁ = 74.4, C₁₂ = 57.0, C₄₄ = 25.2.", "A polycrystal, by Hill's mean: bulk modulus 62.8 GPa, shear modulus 16.5 GPa, Young's modulus 45.5 GPa, Poisson's ratio 0.38."]}, "run_times": {"this_calculation": ["Our DFT code, r²SCAN+D3 relaxation in a fixed cell for the elastic constants, 2 runs (2 atoms, 7×7×7 k-mesh, 3 steps): 13 s each on 4 vCPUs (Intel Xeon)."]}}